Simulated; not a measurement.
{"formula": "LaSc(BO3)2", "space_group": "R-3", "property": "orbital make-up of the electronic states", "method": {"name": "r²SCAN, with Löwdin's projections of the states", "program": "our DFT code", "known_error": "In our tests on 61 crystals, our DFT code and VASP agreed within 0.05 eV on a centre and 1 point on a share nine times in ten, but another choice of orbitals often changes a share by 10 to 60% of itself, and typically moves a centre by 0.1 eV, or by 0.3 for an early metal's d and 0.7 for a metal's p."}, "notes": ["Our DFT code projects the states on free atoms' orbitals, made orthogonal by Löwdin's method, and our own script averages over energy, so counts and shares are approximate.", "A shell's centre is the mean energy of the middle 80% of its filled states, over all its element's atoms, and its marks are the means around their 10% and 90% points. Its count includes its share of the bonds, so a formally empty shell has one too.", "What a shell has below the lowest energy that is counted, as in the 2s bands of N, O and F, is left out, so its count can be short.", "Energies are from the valence-band top, and states are counted down to −12 eV. A shell may have gaps between its marks, so its centre is a mean and needn't be a level. Weight in a distant band can pull a mark far out, and the centre too.", "The shares of the highest filled and the lowest empty state are means over any states that are degenerate with them. Those within 0.3 eV can differ, since a flatter band nearby can outweigh that state.", "The rest of the states lies in shells that aren't named, such as most elements' outer s, or in no orbital, as between the atoms. Most metals' empty p shells aren't projected on, so their neighbours' counts and shares take in part of that weight.", "The d shells of La and Sc are wide enough to take in part of the neighbours' states, so their weight in the filled states can be too high.", "The f shell of La is empty in the free atom, so its count is mixed in from other states, and its weight in the filled states depends much on the projection.", "r²SCAN puts the empty f levels of La too low, so their share of the lowest empty states can be too high.", "The remaining notes are on the crystal's structure and ground state.", "The gap in r²SCAN is typically 20 to 30% too narrow, by our tests."], "structure": {"cell": {"a": 4.978, "c": 16.524}, "sites": [["La", "3a", 0, 0, 0], ["Sc", "3b", 0, 0, 0.5], ["B", "6c", 0, 0, 0.2413], ["O", "18f", 0.0379, 0.4145, 0.9101]], "relaxed_in": "r²SCAN", "starting_structure": "a calculated one, made by putting other elements into a structure from the Materials Project or the Crystallography Open Database and relaxing it with the learned potential PET-OMat"}, "values": {"filled_shells": {"La 5d": {"electrons_per_atom": 1.0, "centre_eV": -2.83, "lower_mark_eV": -5.2, "upper_mark_eV": -0.9}, "La 4f": {"electrons_per_atom": 0.2, "centre_eV": -1.56, "lower_mark_eV": -4.5, "upper_mark_eV": -0.2}, "Sc 3d": {"electrons_per_atom": 1.1, "centre_eV": -2.89, "lower_mark_eV": -5.3, "upper_mark_eV": -0.8}, "B 2p": {"electrons_per_atom": 1.0, "centre_eV": -4.09, "lower_mark_eV": -4.8, "upper_mark_eV": -2.9}, "O 2p": {"electrons_per_atom": 4.9, "centre_eV": -2.41, "lower_mark_eV": -5.1, "upper_mark_eV": -0.4}}, "shares_within_0.3_eV_of_the_valence_band_top_percent": {"O 2p": 93, "Sc 3d": 2, "La 4f": 1, "La 5d": 1, "the rest": 2}, "shares_within_0.3_eV_of_the_conduction_band_bottom_percent": {"La 4f": 82, "Sc 3d": 13, "La 5d": 2, "O 2p": 1, "B 2p": 1, "the rest": 1}, "shares_of_the_highest_filled_state_percent": {"O 2p": 95, "La 4f": 3, "the rest": 2}, "shares_of_the_lowest_empty_state_percent": {"La 4f": 60, "Sc 3d": 37, "O 2p": 1, "B 2p": 1, "the rest": 1}}, "ground_state": {"method": "r²SCAN", "program": "our DFT code", "energy_above_hull_meV_per_atom": 16, "magnetic_order": "none"}, "run_times": {"this_property": ["Our DFT code, r²SCAN single point with density of states (10 atoms, 6×6×6 k-mesh, 13×13×13 k-mesh for the density of states): 13 s on 16 vCPUs (AMD EPYC)."]}}